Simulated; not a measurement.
{"formula": "Cu2CdGeS4", "space_group": "Pmn2_1", "property": "an insulator's optical gap, which is its quasiparticle gap less the exciton's binding", "method": {"name": "G₀W₀ with the Wannier–Mott model, starting from the crystal as relaxed in r²SCAN", "program": "dft", "as_run": ["Optical gap by G₀W₀, with the Wannier–Mott model in place of the Bethe–Salpeter equation, in the DFT code, from r²SCAN's states on its structure from r²SCAN. Spin–orbit coupling, phonons and the ions' screening are left out."], "by_quantity": ["optical gap: G₀W₀ and the Wannier–Mott model, for the lowest exciton, which may be dark or indirect; with the binding by the Wannier–Mott model"], "in_general": "The lowest singlet exciton's binding energy is taken off G₀W₀'s gap from r²SCAN. Spin–orbit coupling, phonons and the ions' screening are left out. The result missed 45 measured optical gaps above 3 eV by 0.4 eV on average, against HSE06's 0.8. It averaged 0.3 eV too low above 5 eV. Those tests extrapolated the basis, where this calculation takes the DFT code's correction for it, and their errors needn't hold where compact d or f levels form a band edge. The DFT code calculates the quasiparticle levels and solves the equation. Our own scripts extrapolate both in k-points, apply the DFT code's correction for the incomplete basis, subtract the binding from the gap, and use the Wannier–Mott formula for an exciton that is too wide.", "caveats": ["No parameter was fitted to measurement, but r²SCAN is G₀W₀'s usual start here because it came nearest to measured gaps in tests, which may have included this crystal."]}, "notes": ["Optical gap by G₀W₀, with the Wannier–Mott model in place of the Bethe–Salpeter equation, in the DFT code, from r²SCAN's states on its structure from r²SCAN. Spin–orbit coupling, phonons and the ions' screening are left out."], "caution": "Some of these results are doubtful; see the notes after them.", "structure": {"cell": {"a": 7.698, "b": 6.536, "c": 6.293}, "sites": [["Cu", "4b", 0.2494, 0.172, 0], ["Cd", "2a", 0, 0.3423, 0.498], ["Ge", "2a", 0, 0.6776, 0.9958], ["S", "2a", 0, 0.3451, 0.9027], ["S", "2a", 0, 0.7047, 0.3523], ["S", "4b", 0.2304, 0.8449, 0.863]], "relaxed_in": "r²SCAN", "starting_structure": "a measured one from the Crystallography Open Database"}, "values": {"optical_gap_by_G₀W₀_and_the_Wannier–Mott_model_in_eV": "1.61 (with the binding by the Wannier–Mott model)", "energy_of_the_lowest_direct_exciton_by_G₀W₀_and_the_Wannier–Mott_model_in_eV": 1.61, "excess_of_the_least_direct_gap_over_the_band_gap_by_G₀W₀_before_the_exciton_in_eV": 0, "binding_energy_of_the_exciton_that_the_optical_gap_counts_in_eV": "0.02 (by the Wannier–Mott model)", "band_gap_by_G₀W₀_before_the_exciton_in_eV": 1.63, "is_found_to_have_a_dark_or_weak_lowest_exciton_with_no_bright_line_within_0.4_eV_(counted_as_no_if_its_brightness_isn't_calculated)": false}, "notes_on_the_results": {"notes": ["Band gap by G₀W₀: 1.63 eV, direct, at Γ.", "The bands' curvature at r²SCAN's least direct gap suggests an exciton with a radius of 37 Å, too wide for the equation's k-meshes, so the equation wasn't tried. The Wannier–Mott model stands in, with r²SCAN's masses and an electronic permittivity of 7.84 by perturbation theory. It gives a binding energy of 0.02 eV. The exciton's brightness isn't calculated.", "Optical gap: 1.61 eV, with a numerical error of about 0.26 eV. That error's share from the basis isn't measured for this crystal, but is taken as 40% of G₀W₀'s correction for it, and at least 0.25 eV.", "The compact d levels of Cu converge very slowly with the basis in GW, so where they form a band edge, the gap rests on the DFT code's correction for that basis, and may be off by a few tenths of an eV."], "on_the_method": {"caveats": ["The bands' curvature at r²SCAN's least direct gap suggests an exciton with a radius of 37 Å, too wide for the equation's k-meshes, so the equation wasn't tried. The Wannier–Mott model stands in, with r²SCAN's masses and an electronic permittivity of 7.84 by perturbation theory. It gives a binding energy of 0.02 eV.", "The compact d levels of Cu converge very slowly with the basis in GW, so where they form a band edge, the gap rests on the DFT code's correction for that basis, and may be off by a few tenths of an eV."], "uncertainty_of_the_calculation": {"optical gap": "0.26 eV"}}}, "run_times": {"this_calculation": ["G₀W₀@r²SCAN quasiparticle energies with their ground state, 2 runs (16 atoms, 815 bands, 100 eV screening cutoff): 71 s (16 k-points) and 77 s (32 k-points) on 16 vCPUs (Intel Xeon).", "G₀W₀@r²SCAN quasiparticle energies without the basis correction, with their ground state (16 atoms, 32 k-points, 815 bands, 100 eV screening cutoff): 60 s on 16 vCPUs (Intel Xeon).", "G₀W₀@r²SCAN quasiparticle energies with the basis correction, with their ground state (16 atoms, 32 k-points, 510 bands, 100 eV screening cutoff): 3.6 min on 16 vCPUs (Intel Xeon).", "r²SCAN single point with band energies (16 atoms, 72 k-points, bands at 6 k-points): 24 s on 4 vCPUs (AMD EPYC).", "r²SCAN single point with band energies (16 atoms, 120 k-points, bands at 53 k-points): 13 s on 16 vCPUs (AMD EPYC).", "r²SCAN DFPT permittivity and Born charges with their ground state (16 atoms, 150 k-points, 1,440-point k-mesh for the field's response in a reduced basis): 9.6 min on 16 vCPUs (Intel Xeon).", "Together these used 4.5 vCPU-hours."]}}